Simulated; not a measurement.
{"formula": "ScRu6P4", "space_group": "P-6m2", "property": "surface energy and work function", "of": {"face": "(0 0 0 1)", "terminations": ["Ru3P3, with ScRu3P at 1.82 Å beneath it as cut", "ScRu3P, with Ru3P3 at 1.82 Å beneath it as cut"]}, "method": {"name": "r²SCAN on a slab", "program": "dft", "known_error": "In our r²SCAN tests, work functions were 0.2 eV too low on average and up to 0.7 (37 faces of 16 crystals), and five elements' mean surface energies within 21% of measurement; compounds' are untested."}, "notes": ["The surface stress is rough: in our test on one face of a metal, it went from 0.8 to 1.9 N/m with the mesh and the thickness.", "The slab's two sides differ, so its energy and stress are their means, and any pair of numbers is in the order of the terminations.", "The slab is bare and stoichiometric. A learned potential (PET-OMat) chose its cut and starting positions, from which r²SCAN relaxed it, with its middle held. A reconstruction may have been missed, and no other thickness was tried."], "structure": {"cell": {"a": 6.89, "c": 3.648}, "sites": [["Sc", "1a", 0, 0, 0], ["Ru", "3j", 0.5359, 0.4641, 0], ["Ru", "3k", 0.1968, 0.8032, 0.5], ["P", "1c", "1/3", "2/3", 0], ["P", "3k", 0.8141, 0.1859, 0.5]], "relaxed_in": "r²SCAN", "starting_structure": "a calculated one from the Materials Project", "slab": {"atoms": 33, "thickness_A": 10.9, "surface_cell": {"a": 6.89, "b": 6.89, "gamma": 120.0}}}, "values": {"mean_surface_energy_J_per_m2": 2.49, "work_function_eV": [4.88, 4.32], "mean_tensile_surface_stress_averaged_over_directions_N_per_m": 1.8, "outer_atoms_move_out_from_slab_middle_A": [{"Ru": -0.01, "P": -0.11}, {"Sc": -0.27, "Ru": -0.08, "P": -0.01}]}, "ground_state": {"method": "r²SCAN", "program": "dft", "energy_above_hull_meV_per_atom": 0, "magnetic_order": "none"}, "notes_on_the_results": {"notes": ["The cut breaks 21.9 Ru–P (2.45 to 2.47 Å), 14.6 Ru–Ru (2.81 Å), 7.3 Sc–P (2.87 Å), 7.3 Sc–Ru (2.97 Å) and 2.4 Sc–Sc (3.65 Å) bonds per nm², for the two new faces together."]}, "run_times": {"this_property": ["The learned potential PET-OMat, first guess at the structure, which DFT may not use (11 atoms): 11 s on 4 vCPUs (AMD EPYC).", "The learned potential PET-OMat, screening and relaxations of candidate slabs, 3 runs (at most 112 atoms): from 28 s (1 face) to 3.8 min (10 faces) on 16 vCPUs (AMD EPYC), summing to 6.0 min.", "r²SCAN relaxation in a fixed cell, 5 runs (cell with vacuum): from 36 s (33 atoms, 36 k-points, 6 steps) to 13 min (110 atoms, 12 k-points, 13 steps) on 16 vCPUs (Intel Xeon), summing to 19 min.", "r²SCAN single point, 8 runs: from 33 s (22 atoms, 704 k-points) to 11 min (110 atoms, 24 k-points, cell with vacuum) on 16 vCPUs, summing to 20 min.", "r²SCAN single point, 2 runs (11 atoms): 37 s (1,152 k-points) and 2.1 min (1,320 k-points) on 4 vCPUs (Intel Xeon).", "Together these used 12 vCPU-hours.", "These runs were for 5 cuts of its faces together."]}}